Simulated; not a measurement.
{"material": "amorphous SiO₂/largely crystalline HfO₂ with an oxide layer of 75% Gd and 25% Dy", "family": "dipole layers between amorphous silica and largely crystalline hafnia", "design": {"dopant": "Dy", "codopant": "Gd", "share": 75}, "added_cations_1e14_per_cm2": {"Dy": 1.81, "Gd": 5.44}, "method": "Learned potentials made this structure. NEP89 quenched the two films, and PET-MAD relaxed them, and then, with every mass set to 25 u, melted the middle of the stack at 5000 K, held it at 3200 K for 4.5 ps, cooled it to 1400 K in 9 ps and then to 100 K, and relaxed it. r²SCAN in VASP at 420 eV (PAW, Γ point, dipole correction) then relaxed it for up to 12 steps, towards 0.12 eV/Å. Atoms tagged 0 stayed where the potentials put them, and those tagged 2 moved as one body. A threshold shift is the vacuum step of a blank, which is the same stack with a layer of HfO₂, less this stack's. The learned potential is poor for open 4f shells, so it melted Y in place of Dy, and only the DFT relaxation tells the two apart. There Dy is trivalent, with its 4f electrons held in the core, so their levels are left out of the gap. The learned potential is poor for open 4f shells, so it melted Y in place of Gd, and only the DFT relaxation tells the two apart. There Gd is trivalent, with its 4f electrons held in the core, so their levels are left out of the gap. Our DFT code has no PAW file of Eu, Gd or Yb with 4f in the core, so VASP calculated these cells. The undoped ones are our DFT code's.", "check_against_measurements": "This method missed its check: for six elements, differences between mean shifts were 0.32 V off, where 0.25 was allowed and predicting no change gives 0.44. That supports a large change's direction, and not its size. The other quantities are unchecked. Measured with Dy alone, in other stacks: about −0.25 V from a 1 nm cap, of which an unknown share reached the interface (Van Elshocht et al., Journal of Vacuum Science and Technology B 27, 209, 2009). Measured with Gd alone, in other stacks: about −0.35 V from a cap of unknown dose, though +0.11 V without the gate's silicon overlayer (Caraveo-Frescas et al., Applied Physics Letters, 2012).", "limits": "There is no silicon channel, gate metal or fixed charge, and the layer was put at the interface by hand. The potentials have no explicit long-range electrostatics. PET-MAD's energies favour large dipoles more than r²SCAN's do, so it probably exaggerates differences between layers. The slab's free faces can set its gap. The melt's height is fixed by an assumed volume for each oxide, which the added thickness mostly repeats.", "note": "This is one small glass. Its step scatters from glass to glass by 0.6 to 1.2 V, depending on the layer, so only the mean of many is a prediction. A state's shares are of its weight inside VASP's PAW spheres, and another division would give other shares.", "caution": "Some of these results are doubtful; see the notes after them.", "zero_of_the_shifts": "The blank only adds HfO₂ to HfO₂, which should shift nothing, yet its vacuum step lies 0.26 ± 0.05 V from that of the stack with no layer, for an unknown cause. So the zero of these shifts is unsure by about that much, and those from the blank were mostly more negative than the measured ones.", "threshold_shift_of_all_cells_V": {"mean": -0.475, "standard_error": 0.069, "cells": 128, "mean_from_the_stack_with_no_layer": -0.21}, "r2SCAN": {"vacuum_step_hafnia_less_silica_eV": -2.622, "slab_gap_eV": 1.18, "highest_filled_state_shares": {"Si": 0.03, "O": 0.97, "Hf": 0.0, "Dy": 0.0, "Gd": 0.0}, "lowest_empty_state_shares": {"Si": 0.0, "O": 0.15, "Hf": 0.85, "Dy": 0.0, "Gd": 0.0}, "threshold_shift_V": 1.142, "largest_force_left_eV_per_angstrom": 1.363, "dopants": {"Dy": {"effective_coordination_number": 5.75, "oxygen_bond_angstrom": 2.259, "share_of_its_oxygens_on_Si": 0.42, "share_of_its_oxygens_on_Hf": 0.5}, "Gd": {"effective_coordination_number": 4.97, "oxygen_bond_angstrom": 2.265, "share_of_its_oxygens_on_Si": 0.79, "share_of_its_oxygens_on_Hf": 0.21}}, "Si_O_Si_bridges": 38, "oxygens_on_one_Si": 20, "O_O_bonds": 0}, "structure_from_the_learned_potentials": {"cell_angstrom": [10.5, 10.5, 29.0], "elements": "Si O Si O O O O O O Si O O Si O O O Si O O O Si O O O Si O O O O O Si O Si Si Si Si Si Si O O O O O Si Si O O O Si O O Si O Si Si O O Si O Si O O O O Si O O O O O Si O O Hf O O O O O O O O Hf Hf O Hf O O Hf O O O O O O O O O Hf Hf Hf Hf Hf Hf Hf O Hf O O O O O Hf Hf Hf Hf O O O Hf O O O Hf O O O Hf O O O O O Hf Hf O O O O Hf O Hf O O Dy O O Gd O O Gd Gd O Dy O O O Gd O O Gd Gd O O", "tags": "00101001100001000111111100000101000011100011011011010110011001000110111021122122111211212121211222121211122111121121221122221122221212211212122111111111111111111111", "positions_angstrom": [[4.132, 8.754, 5.826], [2.688, 8.373, 5.124], [10.426, 9.213, 12.584], [7.721, 10.191, 6.187], [9.127, 0.366, 15.372], [3.812, 10.216, 6.434], [1.936, 1.716, 5.944], [4.188, 2.875, 10.259], [4.254, 9.32, 12.066], [5.612, 3.394, 6.538], [0.353, 2.418, 8.034], [10.269, 0.332, 6.54], [8.254, 7.881, 8.361], [9.151, 2.769, 10.226], [8.756, 3.938, 7.796], [3.432, 5.638, 8.244], [9.342, 2.672, 8.627], [1.925, 3.689, 9.359], [2.885, 7.094, 12.084], [6.59, 2.947, 10.71], [4.08, 7.905, 11.29], [5.762, 5.214, 9.932], [6.493, 5.124, 16.601], [1.437, 6.417, 9.96], [0.407, 1.832, 6.496], [3.043, 1.366, 8.214], [9.001, 9.326, 8.344], [4.945, 4.82, 6.114], [0.233, 7.231, 5.445], [0.626, 8.406, 11.372], [9.237, 6.753, 5.884], [3.593, 7.853, 9.732], [8.638, 3.799, 6.169], [2.546, 6.866, 8.869], [3.883, 5.871, 6.689], [1.753, 7.31, 5.971], [1.335, 6.939, 11.492], [6.504, 5.234, 15.001], [2.041, 1.43, 10.827], [9.83, 2.774, 5.668], [2.514, 5.866, 5.794], [5.71, 3.415, 8.142], [2.064, 1.054, 13.552], [1.181, 1.46, 12.226], [7.04, 8.724, 5.968], [8.185, 2.583, 12.709], [7.673, 0.571, 11.27], [8.46, 1.379, 8.15], [5.521, 3.62, 9.693], [10.47, 0.312, 12.237], [4.424, 7.41, 6.714], [9.079, 9.971, 16.68], [5.634, 8.903, 5.164], [6.739, 6.29, 10.628], [7.946, 2.122, 11.16], [9.16, 6.843, 7.507], [8.917, 5.226, 5.456], [2.688, 2.345, 9.581], [7.724, 7.22, 9.728], [3.354, 1.25, 6.645], [6.888, 8.104, 7.489], [0.702, 8.82, 13.968], [7.098, 3.296, 5.872], [4.581, 2.198, 6.134], [8.854, 0.055, 7.3], [0.512, 2.874, 12.679], [5.139, 0.911, 13.545], [1.863, 7.658, 7.591], [8.138, 8.666, 16.56], [5.639, 7.288, 11.418], [4.826, 9.836, 13.532], [8.114, 7.74, 5.221], [9.234, 1.563, 23.822], [6.766, 1.545, 18.716], [7.747, 6.778, 18.477], [6.425, 1.561, 23.872], [9.235, 5.066, 23.819], [1.619, 1.686, 16.34], [1.495, 3.312, 22.06], [3.99, 8.562, 23.823], [5.654, 10.443, 18.149], [8.579, 5.005, 20.11], [1.597, 8.467, 18.367], [0.029, 10.31, 23.448], [5.46, 6.507, 14.633], [4.26, 3.329, 19.758], [3.985, 1.568, 23.818], [5.715, 3.17, 18.315], [7.863, 1.563, 22.349], [2.896, 1.628, 20.163], [4.026, 6.811, 21.863], [2.658, 10.312, 18.274], [9.241, 8.564, 23.822], [2.662, 5.742, 15.79], [3.119, 6.991, 18.165], [3.982, 5.066, 23.823], [6.424, 5.061, 23.873], [4.02, 3.319, 21.863], [7.018, 4.827, 18.405], [5.279, 6.812, 23.449], [6.792, 8.627, 18.126], [2.614, 5.064, 22.347], [9.535, 3.122, 19.746], [9.332, 6.959, 19.697], [4.248, 6.866, 19.819], [6.745, 3.313, 22.059], [0.032, 6.812, 23.444], [3.115, 3.247, 18.112], [5.386, 1.497, 20.163], [8.152, 1.492, 20.262], [0.561, 3.582, 18.614], [9.271, 3.311, 21.865], [3.967, 7.35, 15.886], [1.753, 1.775, 18.317], [7.862, 5.063, 22.348], [4.195, 10.288, 19.709], [9.274, 10.311, 21.865], [1.176, 5.063, 23.87], [0.351, 6.654, 18.383], [9.486, 10.25, 19.776], [1.175, 1.561, 23.876], [6.432, 8.564, 23.874], [6.749, 10.312, 22.057], [5.275, 3.313, 23.446], [6.193, 3.878, 14.253], [8.211, 3.13, 18.27], [6.75, 6.814, 22.062], [5.282, 10.311, 23.447], [1.498, 10.313, 22.06], [4.025, 10.309, 21.866], [5.497, 5.248, 19.7], [9.275, 6.814, 21.862], [0.128, 4.687, 14.87], [2.618, 8.564, 22.349], [2.611, 1.563, 22.349], [0.16, 8.655, 19.888], [2.929, 5.068, 20.159], [1.501, 6.814, 22.055], [0.175, 1.33, 19.61], [0.025, 3.311, 23.449], [8.1, 8.67, 20.102], [7.867, 8.563, 22.35], [1.182, 8.561, 23.872], [5.39, 8.519, 19.802], [1.951, 5.128, 17.938], [8.863, 8.873, 12.87], [5.367, 7.742, 17.178], [5.013, 2.914, 12.782], [6.326, 9.272, 13.806], [3.852, 9.169, 14.711], [1.761, 3.196, 14.558], [7.881, 0.375, 13.451], [7.68, 5.746, 11.81], [9.372, 4.451, 13.057], [0.485, 6.1, 12.582], [1.999, 8.224, 16.297], [2.841, 8.554, 20.194], [7.251, 7.42, 13.303], [7.992, 5.774, 14.496], [8.278, 0.118, 18.066], [1.798, 10.226, 15.299], [0.89, 6.664, 14.787], [0.043, 9.73, 17.422], [3.339, 3.792, 13.436]]}, "structure_after_r2SCAN": {"cell_angstrom": [10.5, 10.5, 29.0], "elements": "Si O Si O O O O O O Si O O Si O O O Si O O O Si O O O Si O O O O O Si O Si Si Si Si Si Si O O O O O Si Si O O O Si O O Si O Si Si O O Si O Si O O O O Si O O O O O Si O O Hf O O O O O O O O Hf Hf O Hf O O Hf O O O O O O O O O Hf Hf Hf Hf Hf Hf Hf O Hf O O O O O Hf Hf Hf Hf O O O Hf O O O Hf O O O Hf O O O O O Hf Hf O O O O Hf O Hf O O Dy O O Gd O O Gd Gd O Dy O O O Gd O O Gd Gd O O", "tags": "00101001100001000111111100000101000011100011011011010110011001000110111021122122111211212121211222121211122111121121221122221122221212211212122111111111111111111111", "positions_angstrom": [[4.132, 8.754, 5.826], [2.688, 8.373, 5.124], [10.814, 8.894, 12.696], [7.721, 10.191, 6.187], [10.186, 0.257, 15.352], [3.812, 10.216, 6.434], [1.936, 1.716, 5.944], [4.221, 2.777, 10.293], [4.37, 9.181, 12.125], [5.612, 3.394, 6.538], [0.353, 2.418, 8.034], [10.269, 0.332, 6.54], [8.254, 7.881, 8.361], [9.137, 2.826, 10.221], [8.756, 3.938, 7.796], [3.432, 5.638, 8.244], [9.342, 2.672, 8.627], [1.901, 3.645, 9.608], [2.941, 6.886, 11.983], [6.574, 2.751, 10.765], [4.157, 7.814, 11.287], [5.832, 5.075, 9.994], [6.924, 5.004, 16.537], [1.385, 6.288, 9.792], [0.407, 1.832, 6.496], [3.043, 1.366, 8.214], [9.001, 9.326, 8.344], [4.945, 4.82, 6.114], [0.233, 7.231, 5.445], [0.726, 8.231, 11.266], [9.237, 6.753, 5.884], [3.568, 7.832, 9.768], [8.638, 3.799, 6.169], [2.546, 6.866, 8.869], [3.883, 5.871, 6.689], [1.753, 7.31, 5.971], [1.375, 6.762, 11.302], [6.65, 5.09, 14.948], [2.127, 1.26, 10.806], [9.83, 2.774, 5.668], [2.514, 5.866, 5.794], [5.71, 3.415, 8.142], [2.344, 0.981, 13.474], [1.336, 1.262, 12.212], [7.04, 8.724, 5.968], [8.289, 2.543, 12.744], [8.002, 0.51, 11.281], [8.46, 1.379, 8.15], [5.565, 3.49, 9.719], [10.751, 0.004, 12.354], [4.424, 7.41, 6.714], [9.821, 9.98, 16.694], [5.634, 8.903, 5.164], [6.802, 6.2, 10.604], [8.017, 2.1, 11.196], [9.16, 6.843, 7.507], [8.917, 5.226, 5.456], [2.678, 2.316, 9.596], [7.716, 7.208, 9.719], [3.354, 1.25, 6.645], [6.888, 8.104, 7.489], [1.35, 8.425, 13.855], [7.098, 3.296, 5.872], [4.581, 2.198, 6.134], [8.854, 0.055, 7.3], [0.478, 2.555, 12.728], [5.182, 0.895, 13.504], [1.863, 7.658, 7.591], [8.707, 8.84, 16.469], [5.68, 7.158, 11.406], [5.125, 9.808, 13.466], [8.114, 7.74, 5.221], [10.135, 1.576, 23.743], [7.573, 1.566, 18.678], [8.6, 6.765, 18.33], [7.326, 1.574, 23.793], [10.136, 5.078, 23.74], [2.182, 1.421, 16.464], [2.396, 3.325, 21.981], [4.891, 8.574, 23.744], [6.477, 10.427, 18.134], [9.373, 5.019, 20.06], [2.365, 8.444, 18.484], [0.93, 10.323, 23.37], [5.8, 6.516, 14.665], [5.084, 3.336, 19.69], [4.886, 1.581, 23.739], [6.525, 3.167, 18.289], [8.763, 1.575, 22.27], [3.747, 1.639, 20.152], [4.927, 6.824, 21.784], [3.438, 10.29, 18.364], [10.141, 8.576, 23.743], [3.431, 5.763, 15.935], [3.871, 7.003, 18.211], [4.883, 5.078, 23.744], [7.325, 5.074, 23.794], [4.92, 3.332, 21.784], [7.782, 4.86, 18.243], [6.18, 6.825, 23.37], [7.534, 8.587, 18.12], [3.514, 5.076, 22.268], [10.316, 3.145, 19.646], [10.129, 6.965, 19.654], [5.12, 6.886, 19.746], [7.646, 3.325, 21.98], [0.932, 6.825, 23.365], [3.907, 3.207, 18.086], [6.215, 1.507, 20.118], [8.982, 1.524, 20.189], [1.329, 3.537, 18.487], [10.172, 3.324, 21.786], [4.536, 7.411, 16.084], [2.556, 1.736, 18.357], [8.762, 5.075, 22.269], [5.033, 10.3, 19.679], [10.175, 10.324, 21.786], [2.076, 5.076, 23.791], [1.197, 6.602, 18.559], [10.307, 10.251, 19.669], [2.075, 1.574, 23.797], [7.332, 8.576, 23.795], [7.649, 10.324, 21.978], [6.175, 3.325, 23.368], [6.014, 3.853, 14.209], [8.994, 3.181, 18.178], [7.651, 6.826, 21.983], [6.183, 10.323, 23.368], [2.399, 10.326, 21.981], [4.925, 10.322, 21.787], [6.348, 5.275, 19.608], [10.175, 6.826, 21.783], [0.443, 4.686, 14.733], [3.518, 8.576, 22.27], [3.512, 1.576, 22.27], [0.957, 8.663, 19.99], [3.804, 5.065, 20.11], [2.402, 6.827, 21.976], [0.977, 1.346, 19.609], [0.926, 3.324, 23.37], [8.907, 8.703, 19.974], [8.767, 8.575, 22.271], [2.082, 8.574, 23.793], [6.233, 8.546, 19.834], [2.739, 5.114, 17.925], [9.279, 8.618, 13.142], [6.098, 7.619, 17.327], [4.644, 2.874, 12.867], [6.692, 9.365, 13.575], [4.354, 9.085, 14.74], [1.521, 2.76, 14.753], [8.474, 0.276, 13.366], [7.812, 5.686, 11.735], [9.528, 4.395, 12.97], [0.588, 5.83, 12.308], [2.689, 8.272, 16.494], [3.714, 8.547, 20.192], [7.459, 7.322, 13.264], [8.119, 5.481, 14.335], [9.106, 0.294, 17.971], [2.224, 9.986, 15.246], [2.131, 5.974, 14.077], [0.644, 9.564, 17.609], [2.942, 3.976, 13.702]]}, "notes_on_the_results": {"known_limit": "Where our DFT code holds a lanthanide's 4f shell in the core, it uses pslibrary's PAW files with an added f projector. That projector was set by agreement with VASP, so a repeat in VASP isn't wholly independent. "}, "run_times": ["melt and quench of 2 cells with the learned potential PET-MAD, 64 runs (164 atoms): 1,963 to 4,196 s each on 4 vCPUs (AMD EPYC, Intel Xeon).", "r²SCAN relaxation in VASP, 128 runs (164 atoms): 984 to 3,728 s each on 16 vCPUs (AMD EPYC, Intel Xeon).", "HSE06 single point in VASP, 4 runs (164 atoms): 1,331 to 1,927 s each on 16 vCPUs (AMD EPYC, Intel Xeon)."]}